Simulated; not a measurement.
{"material": "amorphous Ni₃₆Ir₂₈Al₂₀P₁₆", "nominal_atomic_percent": {"Al": 20.0, "Ir": 28.0, "Ni": 36.0, "P": 16.0}, "how_its_cells_were_made": "The learned potential PET-MAD-S 1.6 cooled 6 melts of about 100 atoms (starting temperature 2000 to 2200 K) at 22 to 24 K/ps, with its pressure corrected to DFT's, to 45% of their starting temperature, and then to 300 K in a few ps. VASP, in r²SCAN at one k-point, without spin, then relaxed each glass's atoms and volume at 0 K. So fast a quench leaves more disorder than a real glass has, and the composition may really crystallise or unmix.", "cell": "Number 4 of 6. One cell's values scatter about the glass's.", "atoms_in_the_cell": {"Al": 20, "Ir": 28, "Ni": 36, "P": 16}, "structure": {"method": "A learned potential's quench, relaxed in r²SCAN by VASP.", "cubic_cell_side_angstrom": 10.893, "positions_angstrom": {"Al": [[9.03, 10.76, 6.11], [7.91, 6.67, 7.56], [7.43, 4.26, 5.14], [8.69, 7.7, 2.04], [4.49, 10.05, 1.08], [2.51, 4.78, 10.7], [6.04, 7.45, 1.63], [4.27, 3.63, 1.91], [0.62, 3.73, 6.85], [9.25, 6.51, 4.63], [10.72, 1.19, 1.28], [6.16, 7.75, 4.39], [0.47, 9.25, 5.22], [9.7, 2.19, 9.17], [8.63, 10.71, 2.18], [2.06, 8.58, 1.12], [6.1, 10.21, 7.18], [9.64, 2.54, 5.27], [2.64, 0.96, 7.99], [3.19, 1.49, 10.8]], "Ir": [[4.57, 3.37, 10.31], [4.79, 5.7, 3.52], [4.02, 8.3, 2.94], [0.34, 3.43, 0.12], [9.0, 8.99, 4.1], [2.55, 6.24, 1.87], [5.57, 7.47, 7.17], [3.0, 10.01, 9.87], [9.36, 4.92, 6.51], [3.89, 1.86, 3.67], [0.86, 0.89, 9.83], [7.03, 1.31, 5.71], [4.33, 5.82, 9.09], [9.86, 5.23, 2.06], [0.98, 6.28, 6.59], [10.79, 7.34, 0.67], [10.49, 0.45, 3.92], [3.71, 9.59, 7.09], [0.13, 1.34, 7.03], [9.18, 0.02, 10.63], [0.35, 7.42, 3.32], [8.59, 4.64, 9.12], [9.82, 8.19, 6.72], [6.53, 9.75, 2.77], [7.38, 5.8, 3.04], [6.35, 4.65, 7.39], [5.63, 1.37, 1.33], [7.84, 8.84, 8.66]], "Ni": [[0.5, 9.29, 10.03], [1.96, 2.44, 1.9], [7.07, 2.61, 9.69], [4.84, 5.63, 0.74], [6.63, 3.92, 0.93], [8.35, 2.79, 7.35], [2.03, 7.16, 9.85], [4.5, 1.18, 6.45], [2.58, 4.18, 3.6], [2.9, 4.76, 5.9], [6.33, 7.2, 10.05], [0.25, 4.8, 4.5], [1.17, 9.91, 7.56], [1.78, 9.61, 3.35], [7.29, 9.13, 0.35], [1.87, 3.1, 8.98], [10.35, 2.9, 2.91], [5.04, 3.55, 5.39], [5.06, 1.08, 9.04], [10.71, 9.62, 1.9], [1.18, 2.42, 4.75], [3.97, 3.29, 7.73], [1.9, 0.01, 1.19], [5.26, 10.23, 4.93], [8.28, 2.07, 0.93], [3.36, 7.22, 5.59], [6.26, 3.25, 3.32], [9.88, 10.38, 8.3], [7.64, 0.62, 8.4], [0.47, 5.13, 8.92], [9.86, 7.02, 9.08], [4.13, 7.83, 0.15], [8.2, 1.77, 3.49], [5.56, 9.56, 9.47], [2.2, 0.26, 5.48], [7.49, 8.75, 6.01]], "P": [[3.06, 2.59, 5.73], [2.48, 5.05, 8.03], [1.83, 0.81, 3.24], [9.26, 8.62, 10.47], [3.95, 8.1, 8.85], [10.0, 5.35, 10.67], [8.24, 3.67, 2.36], [6.82, 0.44, 10.48], [3.31, 9.3, 4.87], [1.09, 4.44, 2.12], [4.98, 5.72, 5.82], [1.99, 6.2, 4.31], [6.02, 0.96, 3.62], [6.47, 5.03, 9.97], [0.77, 7.92, 8.19], [6.12, 2.32, 7.59]]}}, "density": {"method": "The volume that VASP's r²SCAN gave after the learned potential's quench.", "known_error": "Against 31 measured amorphous metals it was 3% high on average, and its root-mean-square error in a change was 9%.", "g_per_cm3": 11.0}, "resistivity": {"method": "Calculated by the Kubo–Greenwood formula, in r²SCAN without spin, by our plane-wave PAW DFT code, at 500 eV on a shifted 3×3×3 mesh. The formula's delta function is broadened to a half-width of 0.1 eV at 1/e of its height. The conductivity is averaged over the axes. The structure is VASP's relaxed one, with no thermal motion, so the temperature enters only by the Fermi function. Spin–orbit coupling, localisation beyond the cell, and a real sample's impurities, voids and surfaces are left out.", "known_error": "It narrowly missed our bar on 93 measured amorphous metals with under 40% of Mn, Fe and Co. It was about 10% low on average, and the root-mean-square error of the logarithm was 26% (32% among films), against 53% for one constant. By a split made afterwards, the 71 that are based on transition metals give 21% against 28%, with 83% of clearly different pairs in the right order, where our bar is 85%. All ten that measure over 300 µΩ cm came out at 0.4 to 0.7 of that. Only one of the 93 held nitrogen, and none was a boride or phosphide of an early transition metal.", "at_300_k_microohm_cm": 179.0, "at_other_broadenings_microohm_cm": {"0.05 eV": 190.0, "0.2 eV": 177.0, "0.4 eV": 174.0}, "notes_on_the_results": {"cautions": ["Among the checked alloys that were calculated at 100 to 200 µΩ cm, one constant did as well as this method (22%), so a small difference from another such alloy may not be real."]}}, "density_of_states": {"method": "Our sums over the same levels, in r²SCAN without spin, by our plane-wave PAW DFT code, each broadened by exp(−x²/s²) with s = 0.15 eV, and counting both spins.", "known_error": "It wasn't checked against measurements. A measured Sommerfeld coefficient is larger than the bare one, by the electrons' coupling to vibrations and spins.", "at_the_fermi_level_per_ev_and_atom": 0.53}, "run_times": ["r²SCAN ground state and Kubo–Greenwood sums in our DFT code (100 atoms): 194 s on 16 vCPUs (AMD EPYC)."]}